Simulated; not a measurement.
{"material": "PtSn on F-terminated diamond(111)", "family": "contacts to diamond", "design": {"semiconductor": "diamond", "face": "(111)", "contact": "PtSn", "termination": "F"}, "name": "PtSn on F-terminated diamond(111)", "semiconductor": "diamond", "semiconductor_face": "(111)", "contact": "PtSn", "contact_structure": "relaxed from COD 1539840", "contact_space_group": "P6_3/mmc", "spin": "none, so any magnetic order is left out", "terminating_element": "F", "segregated_element": null, "method": "Periodic cells of alternating semiconductor and contact, each with two interfaces and its own orientation of the contact, which takes the strain. The learned potential PET-MAD chose each cell's endings and arrangement. Our DFT code then relaxed all but the semiconductor's middle in r²SCAN (PAW, 480 eV). A barrier joins r²SCAN's Fermi level to the bulk's HSE06 band edges through the electrostatic potential in that middle, with spin–orbit coupling in the valence edge. It and the interface energy are means of the cell's two interfaces. The interface energy is against the bulk semiconductor and the strained contact, whose strain energy is the learned potential's, at the chemical potentials given, which are in the middle of any range that is left free, and against the pure element for any added atoms. That with no reservoir has each cell at the potentials that favour it least, of those that the two crystals allow. A relaxation has settled once its forces are under 0.12 eV/Å and the next step promises under 0.03 eV, or once they are under 0.35 eV/Å and two steps have gained under 0.03 eV.", "check_against_measurements": {"summary": "This method failed its comparison with measurements on such contacts. Against published hole barriers of 38 contacts on bare or terminated diamond, it was 0.62 eV off (root mean square), and 0.31 eV too high on average. The difference between two contacts or terminations was 0.66 eV off, which ties with the 0.67 eV of predicting none. Compounds and interface energies are unchecked. That comparison came before terminated faces were made to keep their order, and a rerun of most of those cases was no better. The calculated gap is 5.30 eV, against a measured 5.47 (as quoted by Baumann and Nemanich, Journal of Applied Physics 83, 2072, 1998). So these values are this method's, and aren't known to be a real contact's.", "properties": {}}, "notes": ["the interface energy includes the added atoms' binding, against their own gas or crystal, so it can be negative", "every interface is clean and at 0 K; the search lets the outer 3 to 4 Å of each crystal mix, which for a reactive metal can take up most or all of the contact, as that may be only 11 Å thick", "the search is short and can miss the lowest arrangement, and the barriers have no image lowering or band bending", "the k-mesh is shifted to leave out the zone's centre, so states at a band's very edge aren't sampled; a negative barrier means that the Fermi level lies in the band, and its size is rough", "VASP supplied the band edges' small steps from the k-mesh to the true extrema, and the spin–orbit shift", "each face has one terminating atom for each of its outer atoms, and the search favoured arrangements that keep that layer on it under the contact"], "electron_barrier_eV": 0.76, "hole_barrier_eV": 4.53, "hse06_band_gap_eV": 5.3, "interface_energy_J_per_m2": -4.84, "interface_energy_with_no_reservoir_J_per_m2": -4.58, "values_are": "means over the cells", "cells_without_a_result": 0, "barrier_standard_error_eV": 0.16, "barrier_standard_error_is": "from the 0.23 eV by which such a contact's cells usually scatter", "chemical_potentials_against_the_elements_eV": {"C": 0.0, "Pt": -0.67, "Sn": -0.67}, "cells": [{"contact_face": "(10-11)", "contact_strains_percent": [5.4, -3.8], "area_angstrom2": 27.4, "formula": "C110F10Pt9Sn10", "electron_barrier_eV": 0.9, "hole_barrier_eV": 4.39, "interface_energy_J_per_m2": -4.75, "k_mesh": [6, 4, 1], "largest_force_eV_per_angstrom": 0.131, "relaxation_settled": true, "thickest_mixed_layer_angstrom": 0.0, "contact_atoms": 19, "contact_atoms_over_3.6_angstrom_from_the_semiconductors": 19, "structure_from_the_learned_potential": {"lattice_angstrom": [[0.0, 4.361, 0.0], [-6.294, -2.18, 0.0], [-3.469, -1.08, 41.455]], "species": ["Pt", "Sn", "Pt", "Pt", "Sn", "Sn", "F", "F", "F", "F", "F", "C", "C", "C", "C", "C", "C", "C", "C", "C", "C", "C", "C", "C", "C", "C", "C", "C", "C", "C", "C", "C", "C", "C", "C", "C", "C", "C", "C", "C", "C", "C", "C", "C", "C", "C", "C", "C", "C", "C", "C", "C", "C", "C", "C", "C", "C", "C", "C", "C", "C", "C", "C", "C", "C", "C", "C", "C", "C", "C", "C", "C", "C", "C", "C", "C", "C", "C", "C", "C", "C", "C", "C", "C", "C", "C", "C", "C", "C", "C", "C", "C", "C", "C", "C", "C", "C", "C", "C", "C", "C", "C", "C", "C", "C", "C", "C", "C", "C", "C", "C", "C", "C", "C", "C", "C", "C", "C", "C", "C", "C", "F", "F", "F", "F", "F", "Sn", "Sn", "Pt", "Pt", "Sn", "Pt", "Sn", "Pt", "Sn", "Pt", "Sn", "Pt", "Sn"], "cartesian_positions_angstrom": [[-4.727, 0.138, -17.797], [-3.023, 2.32, -17.592], [-0.606, 2.315, -16.177], [-3.046, 2.314, -14.91], [-4.558, 0.135, -14.951], [-1.357, 0.138, -14.716], [-1.247, 2.184, -11.893], [0.004, 4.358, -11.901], [-2.514, 0.001, -11.892], [-5.022, 0.003, -11.9], [-3.767, 2.19, -11.896], [-1.253, 2.182, -10.514], [0.011, 4.362, -10.519], [-5.032, 0.006, -10.519], [-3.768, 2.182, -10.52], [-2.508, 0.005, -10.51], [0.004, 2.911, -10.019], [-5.026, -1.449, -10.026], [-1.246, 0.728, -10.023], [-2.512, 2.911, -10.018], [-3.771, 0.729, -10.021], [-1.25, 0.727, -8.477], [0.01, 2.911, -8.471], [-5.027, -1.45, -8.478], [-3.77, 0.73, -8.474], [-2.512, 2.908, -8.471], [-6.287, -0.726, -7.958], [-3.769, -0.722, -7.961], [-5.025, 1.459, -7.957], [-2.508, 1.453, -7.96], [-1.252, 3.635, -7.96], [0.006, 1.45, -6.417], [-5.028, 1.451, -6.418], [-3.772, -0.728, -6.421], [-1.253, 3.634, -6.419], [-2.513, 1.454, -6.419], [0.008, -0.004, -5.905], [-3.772, 2.181, -5.905], [-5.03, -0.002, -5.906], [-1.252, 2.18, -5.904], [-2.513, -0.001, -5.91], [-6.295, -2.182, -4.366], [-5.034, -0.001, -4.368], [-1.261, 2.177, -4.362], [-2.518, -0.004, -4.37], [-3.779, 2.178, -4.366], [-5.037, -1.454, -3.852], [-2.52, 2.904, -3.852], [-3.775, 0.724, -3.852], [0.001, 2.905, -3.854], [-1.26, 0.722, -3.851], [-5.036, -1.454, -2.313], [-2.518, 2.907, -2.313], [-3.777, 0.727, -2.313], [0.0, 2.907, -2.313], [-1.259, 0.727, -2.313], [-3.777, -0.727, -1.799], [-1.259, 3.634, -1.799], [-2.518, 1.454, -1.799], [-5.036, 1.454, -1.799], [0.0, 1.454, -1.799], [-3.777, -0.727, -0.257], [-1.259, 3.634, -0.257], [-2.518, 1.454, -0.257], [-5.036, 1.454, -0.257], [0.0, 1.454, -0.257], [-2.518, 0.0, 0.257], [0.0, 4.361, 0.257], [-1.259, 2.18, 0.257], [-3.777, 2.18, 0.257], [-5.036, 0.0, 0.257], [-2.518, 0.0, 1.799], [0.0, 4.361, 1.799], [-1.259, 2.18, 1.799], [-3.777, 2.18, 1.799], [-5.036, 0.0, 1.799], [-1.259, 0.727, 2.313], [-5.036, -1.454, 2.313], [0.0, 2.907, 2.313], [-2.518, 2.907, 2.313], [-3.777, 0.727, 2.313], [-1.262, 0.725, 3.853], [-5.038, -1.458, 3.852], [-0.002, 2.903, 3.852], [-2.521, 2.909, 3.852], [-3.776, 0.727, 3.852], [-1.26, 3.632, 4.361], [-2.518, 1.455, 4.361], [-3.782, -0.727, 4.36], [-5.037, 1.45, 4.363], [-6.296, -0.73, 4.364], [-5.038, 1.454, 5.903], [-1.258, 3.632, 5.9], [-3.777, -0.731, 5.9], [-2.519, 1.453, 5.901], [-6.294, -0.728, 5.903], [-1.259, 2.179, 6.411], [-5.034, 0.0, 6.408], [-2.518, -0.003, 6.409], [-3.778, 2.178, 6.415], [-6.296, 2.18, 6.413], [-1.253, 2.178, 7.951], [-2.517, -0.003, 7.95], [-5.032, 0.002, 7.949], [-6.296, 2.182, 7.954], [-3.776, 2.184, 7.956], [-1.26, 0.726, 8.468], [-2.512, 2.904, 8.464], [-3.773, 0.728, 8.463], [0.004, 2.908, 8.463], [-5.036, -1.451, 8.465], [-1.257, 0.723, 10.014], [-3.77, 0.728, 10.011], [-6.289, 0.729, 10.008], [-2.521, 2.908, 10.01], [-5.036, -1.455, 10.013], [-1.258, 3.628, 10.502], [-2.513, 1.455, 10.506], [-3.778, -0.725, 10.508], [-6.295, -0.724, 10.503], [-5.029, 1.452, 10.508], [-1.252, 3.628, 11.884], [-6.298, -0.73, 11.879], [-2.514, 1.45, 11.882], [-3.785, -0.72, 11.893], [-5.023, 1.463, 11.89], [-2.517, 3.428, 14.71], [-5.617, 1.252, 14.959], [-0.838, 1.252, 14.895], [-3.267, 1.244, 16.167], [-0.846, 1.245, 17.58], [-5.439, 1.244, 17.791], [-3.77, -0.935, 17.909], [-1.413, 3.424, 19.236], [-5.349, 1.243, 20.57], [-3.671, -0.938, 20.722], [-1.989, 1.244, 20.88], [-5.924, -0.94, 22.211], [-3.567, -0.941, 23.541]]}, "structure_relaxed_in_r2scan": {"lattice_angstrom": [[0.0, 4.361, 0.0], [-6.294, -2.18, 0.0], [-3.54, -1.068, 42.605]], "species": ["Pt", "Sn", "Pt", "Pt", "Sn", "Sn", "F", "F", "F", "F", "F", "C", "C", "C", "C", "C", "C", "C", "C", "C", "C", "C", "C", "C", "C", "C", "C", "C", "C", "C", "C", "C", "C", "C", "C", "C", "C", "C", "C", "C", "C", "C", "C", "C", "C", "C", "C", "C", "C", "C", "C", "C", "C", "C", "C", "C", "C", "C", "C", "C", "C", "C", "C", "C", "C", "C", "C", "C", "C", "C", "C", "C", "C", "C", "C", "C", "C", "C", "C", "C", "C", "C", "C", "C", "C", "C", "C", "C", "C", "C", "C", "C", "C", "C", "C", "C", "C", "C", "C", "C", "C", "C", "C", "C", "C", "C", "C", "C", "C", "C", "C", "C", "C", "C", "C", "C", "C", "C", "C", "C", "C", "F", "F", "F", "F", "F", "Sn", "Sn", "Pt", "Pt", "Sn", "Pt", "Sn", "Pt", "Sn", "Pt", "Sn", "Pt", "Sn"], "cartesian_positions_angstrom": [[-4.654, 0.145, -18.389], [-2.957, 2.324, -18.24], [-0.578, 2.311, -16.873], [-2.96, 2.357, -15.545], [-4.494, 0.176, -15.604], [-1.236, 0.143, -15.378], [-1.263, 2.179, -11.887], [0.005, 4.358, -11.888], [-2.525, -0.001, -11.889], [-5.032, 0.006, -11.889], [-3.774, 2.18, -11.891], [-1.263, 2.179, -10.527], [-0.001, 4.36, -10.527], [-5.035, 0.001, -10.528], [-3.775, 2.182, -10.53], [-2.52, -0.0, -10.528], [-0.002, 2.906, -10.024], [-5.035, -1.454, -10.025], [-1.26, 0.726, -10.025], [-2.518, 2.909, -10.025], [-3.776, 0.729, -10.027], [-1.258, 0.728, -8.478], [-0.002, 2.908, -8.477], [-5.036, -1.454, -8.479], [-3.777, 0.727, -8.481], [-2.517, 2.909, -8.48], [-6.293, -0.725, -7.965], [-3.776, -0.727, -7.965], [-5.036, 1.454, -7.965], [-2.518, 1.455, -7.966], [-1.26, 3.636, -7.964], [0.0, 1.454, -6.422], [-5.035, 1.455, -6.422], [-3.778, -0.728, -6.422], [-1.258, 3.635, -6.421], [-2.517, 1.454, -6.422], [0.001, 0.001, -5.908], [-3.776, 2.181, -5.908], [-5.034, 0.001, -5.908], [-1.258, 2.181, -5.908], [-2.518, -0.0, -5.908], [-6.296, -2.182, -4.366], [-5.036, -0.001, -4.367], [-1.262, 2.182, -4.367], [-2.518, 0.001, -4.366], [-3.777, 2.18, -4.367], [-5.037, -1.455, -3.853], [-2.52, 2.909, -3.852], [-3.778, 0.727, -3.853], [-0.001, 2.906, -3.852], [-1.259, 0.728, -3.852], [-5.036, -1.454, -2.313], [-2.518, 2.907, -2.313], [-3.777, 0.727, -2.313], [0.0, 2.907, -2.313], [-1.259, 0.727, -2.313], [-3.777, -0.727, -1.799], [-1.259, 3.634, -1.799], [-2.518, 1.454, -1.799], [-5.036, 1.454, -1.799], [0.0, 1.454, -1.799], [-3.777, -0.727, -0.257], [-1.259, 3.634, -0.257], [-2.518, 1.454, -0.257], [-5.036, 1.454, -0.257], [0.0, 1.454, -0.257], [-2.518, 0.0, 0.257], [0.0, 4.361, 0.257], [-1.259, 2.18, 0.257], [-3.777, 2.18, 0.257], [-5.036, 0.0, 0.257], [-2.518, 0.0, 1.799], [0.0, 4.361, 1.799], [-1.259, 2.18, 1.799], [-3.777, 2.18, 1.799], [-5.036, 0.0, 1.799], [-1.259, 0.727, 2.313], [-5.036, -1.454, 2.313], [0.0, 2.907, 2.313], [-2.518, 2.907, 2.313], [-3.777, 0.727, 2.313], [-1.257, 0.727, 3.852], [-5.036, -1.456, 3.852], [-0.001, 2.907, 3.852], [-2.519, 2.908, 3.852], [-3.776, 0.728, 3.852], [-1.259, 3.634, 4.367], [-2.516, 1.454, 4.365], [-3.778, -0.726, 4.366], [-5.036, 1.452, 4.368], [-6.293, -0.726, 4.368], [-5.034, 1.453, 5.909], [-1.259, 3.633, 5.909], [-3.773, -0.726, 5.908], [-2.52, 1.456, 5.906], [-6.294, -0.726, 5.909], [-1.26, 2.179, 6.421], [-5.033, -0.002, 6.42], [-2.516, 0.003, 6.421], [-3.776, 2.182, 6.423], [-6.294, 2.18, 6.42], [-1.257, 2.181, 7.962], [-2.516, -0.0, 7.963], [-5.035, 0.0, 7.961], [-6.294, 2.182, 7.962], [-3.777, 2.181, 7.964], [-1.258, 0.728, 8.477], [-2.516, 2.907, 8.476], [-3.776, 0.727, 8.476], [0.001, 2.909, 8.476], [-5.035, -1.453, 8.478], [-1.258, 0.726, 10.024], [-3.776, 0.728, 10.024], [-6.293, 0.726, 10.022], [-2.516, 2.907, 10.024], [-5.036, -1.452, 10.024], [-1.256, 3.633, 10.524], [-2.516, 1.453, 10.528], [-3.776, -0.727, 10.525], [-6.294, -0.725, 10.526], [-5.036, 1.455, 10.527], [-1.26, 3.633, 11.884], [-6.297, -0.73, 11.885], [-2.52, 1.45, 11.89], [-3.774, -0.722, 11.889], [-5.03, 1.459, 11.889], [-2.635, 3.369, 15.24], [-5.675, 1.155, 15.451], [-0.915, 1.155, 15.399], [-3.302, 1.201, 16.721], [-0.925, 1.186, 18.094], [-5.52, 1.186, 18.238], [-3.857, -0.98, 18.43], [-1.47, 3.386, 19.744], [-5.4, 1.232, 21.048], [-3.712, -0.96, 21.224], [-2.023, 1.208, 21.405], [-5.953, -0.945, 22.708], [-3.566, -0.938, 24.022]]}}, {"contact_face": "(0001)", "contact_strains_percent": [5.4, 5.4], "area_angstrom2": 32.9, "formula": "C120F12Pt10Sn12", "electron_barrier_eV": 0.62, "hole_barrier_eV": 4.68, "interface_energy_J_per_m2": -4.93, "k_mesh": [6, 4, 1], "largest_force_eV_per_angstrom": 0.138, "relaxation_settled": true, "thickest_mixed_layer_angstrom": 0.0, "contact_atoms": 22, "contact_atoms_over_3.6_angstrom_from_the_semiconductors": 22, "structure_from_the_learned_potential": {"lattice_angstrom": [[0.0, 4.361, 0.0], [-7.553, 0.0, 0.0], [1.211, -0.769, 40.079]], "species": ["Sn", "Sn", "Pt", "Pt", "Sn", "Sn", "F", "F", "F", "F", "F", "F", "C", "C", "C", "C", "C", "C", "C", "C", "C", "C", "C", "C", "C", "C", "C", "C", "C", "C", "C", "C", "C", "C", "C", "C", "C", "C", "C", "C", "C", "C", "C", "C", "C", "C", "C", "C", "C", "C", "C", "C", "C", "C", "C", "C", "C", "C", "C", "C", "C", "C", "C", "C", "C", "C", "C", "C", "C", "C", "C", "C", "C", "C", "C", "C", "C", "C", "C", "C", "C", "C", "C", "C", "C", "C", "C", "C", "C", "C", "C", "C", "C", "C", "C", "C", "C", "C", "C", "C", "C", "C", "C", "C", "C", "C", "C", "C", "C", "C", "C", "C", "C", "C", "C", "C", "C", "C", "C", "C", "C", "C", "C", "C", "C", "C", "C", "C", "C", "C", "C", "C", "F", "F", "F", "F", "F", "F", "Sn", "Sn", "Pt", "Pt", "Sn", "Sn", "Pt", "Pt", "Sn", "Sn", "Pt", "Pt", "Sn", "Sn", "Pt", "Pt"], "cartesian_positions_angstrom": [[-5.014, 2.914, -17.11], [-1.237, 0.734, -17.11], [0.014, 2.907, -15.679], [-3.762, 0.727, -15.679], [-2.503, 2.908, -14.688], [-6.279, 0.728, -14.687], [-3.786, 2.181, -11.893], [-5.034, 4.359, -11.89], [-6.29, 2.185, -11.89], [-2.517, 4.372, -11.895], [-1.264, 2.168, -11.889], [-0.007, 4.354, -11.888], [-6.297, 2.177, -10.51], [-1.262, 2.176, -10.51], [-3.781, 2.181, -10.513], [-5.04, 4.36, -10.511], [-2.52, 4.358, -10.513], [-0.004, 4.357, -10.509], [-3.779, 0.724, -10.016], [-6.3, 0.723, -10.013], [-5.04, 2.907, -10.014], [-0.004, 2.903, -10.014], [-2.521, 2.905, -10.016], [-1.262, 0.724, -10.011], [-3.777, 0.728, -8.469], [-1.259, 0.727, -8.462], [-6.295, 0.726, -8.464], [-5.035, 2.902, -8.469], [0.0, 2.904, -8.467], [-2.519, 2.903, -8.471], [-5.033, 1.451, -7.954], [-2.52, 1.452, -7.952], [-3.775, 3.632, -7.961], [-6.292, 3.631, -7.953], [-1.26, 3.63, -7.952], [0.001, 1.452, -7.952], [-2.515, 1.452, -6.414], [-1.256, 3.636, -6.412], [-6.291, 3.634, -6.412], [-5.031, 1.454, -6.416], [-3.773, 3.635, -6.419], [0.003, 1.453, -6.415], [-2.515, 4.36, -5.902], [-3.772, 2.182, -5.903], [-5.033, 4.362, -5.902], [-6.291, 2.18, -5.902], [0.004, 4.361, -5.901], [-1.258, 2.181, -5.905], [-3.777, 2.177, -4.365], [-1.259, 2.178, -4.364], [-2.52, 4.359, -4.363], [-6.295, 2.176, -4.363], [0.001, -0.003, -4.361], [-5.036, -0.002, -4.364], [-3.778, 0.724, -3.848], [-5.035, 2.905, -3.851], [-1.259, 0.724, -3.851], [-2.518, 2.904, -3.85], [-6.294, 0.724, -3.849], [-7.553, 2.904, -3.85], [-3.777, 0.727, -2.313], [-5.036, 2.907, -2.313], [-1.259, 0.727, -2.313], [-2.518, 2.907, -2.313], [-6.294, 0.727, -2.313], [-7.553, 2.907, -2.313], [-2.518, 1.454, -1.799], [-3.777, 3.634, -1.799], [0.0, 1.454, -1.799], [-1.259, 3.634, -1.799], [-5.036, 1.454, -1.799], [-6.294, 3.634, -1.799], [-2.518, 1.454, -0.257], [-3.777, 3.634, -0.257], [0.0, 1.454, -0.257], [-1.259, 3.634, -0.257], [-5.036, 1.454, -0.257], [-6.294, 3.634, -0.257], [-1.259, 2.18, 0.257], [-2.518, 4.361, 0.257], [-6.294, 2.18, 0.257], [0.0, 4.361, 0.257], [-3.777, 2.18, 0.257], [-5.036, 4.361, 0.257], [-1.259, 2.18, 1.799], [-2.518, 4.361, 1.799], [-6.294, 2.18, 1.799], [0.0, 4.361, 1.799], [-3.777, 2.18, 1.799], [-5.036, 4.361, 1.799], [0.0, 2.907, 2.313], [-1.259, 0.727, 2.313], [-5.036, 2.907, 2.313], [-6.294, 0.727, 2.313], [-2.518, 2.907, 2.313], [-3.777, 0.727, 2.313], [0.0, 2.908, 3.851], [-1.258, 0.724, 3.85], [-5.034, 2.908, 3.851], [-6.294, 0.725, 3.85], [-2.518, 2.909, 3.85], [-3.776, 0.726, 3.849], [-1.259, 3.632, 4.363], [-5.035, 1.454, 4.361], [-2.516, 1.454, 4.363], [-3.776, 3.633, 4.363], [-6.294, 3.632, 4.364], [-7.552, 1.454, 4.363], [-5.035, 1.452, 5.901], [-3.776, 3.636, 5.903], [-1.259, 3.634, 5.903], [-7.553, 1.454, 5.904], [-2.517, 1.451, 5.9], [-6.296, 3.632, 5.907], [-6.293, 2.178, 6.421], [-1.261, 2.18, 6.413], [-7.555, 0.002, 6.415], [-2.516, 4.362, 6.415], [-5.035, 4.36, 6.419], [-3.775, 2.18, 6.419], [-6.293, 2.179, 7.968], [-7.554, 0.003, 7.96], [-1.263, 2.185, 7.957], [-2.518, 0.003, 7.959], [-5.036, -0.004, 7.964], [-3.776, 2.184, 7.964], [-2.519, 2.911, 8.458], [-5.034, 2.903, 8.466], [-7.556, 2.909, 8.456], [-1.26, 0.73, 8.455], [-3.779, 0.73, 8.452], [-6.294, 0.723, 8.463], [-2.523, 2.912, 9.838], [-5.034, 2.901, 9.848], [-3.779, 0.728, 9.83], [-0.0, 2.906, 9.838], [-1.264, 0.733, 9.832], [-6.28, 0.728, 9.846], [-7.556, 4.341, 12.596], [-3.779, 2.16, 12.596], [-6.295, 2.159, 13.593], [-2.518, 4.339, 13.593], [-5.044, 4.337, 15.025], [-1.268, 2.156, 15.025], [-6.31, 2.154, 16.301], [-2.533, 4.334, 16.301], [-0.015, 4.333, 17.658], [-3.792, 2.153, 17.658], [-6.309, 2.151, 18.995], [-2.532, 4.331, 18.995], [-5.055, 4.329, 20.335], [-1.278, 2.148, 20.335], [-6.319, 2.145, 21.69], [-2.542, 4.325, 21.69]]}, "structure_relaxed_in_r2scan": {"lattice_angstrom": [[0.0, 4.361, 0.0], [-7.553, 0.0, 0.0], [1.186, -0.796, 40.651]], "species": ["Sn", "Sn", "Pt", "Pt", "Sn", "Sn", "F", "F", "F", "F", "F", "F", "C", "C", "C", "C", "C", "C", "C", "C", "C", "C", "C", "C", "C", "C", "C", "C", "C", "C", "C", "C", "C", "C", "C", "C", "C", "C", "C", "C", "C", "C", "C", "C", "C", "C", "C", "C", "C", "C", "C", "C", "C", "C", "C", "C", "C", "C", "C", "C", "C", "C", "C", "C", "C", "C", "C", "C", "C", "C", "C", "C", "C", "C", "C", "C", "C", "C", "C", "C", "C", "C", "C", "C", "C", "C", "C", "C", "C", "C", "C", "C", "C", "C", "C", "C", "C", "C", "C", "C", "C", "C", "C", "C", "C", "C", "C", "C", "C", "C", "C", "C", "C", "C", "C", "C", "C", "C", "C", "C", "C", "C", "C", "C", "C", "C", "C", "C", "C", "C", "C", "C", "F", "F", "F", "F", "F", "F", "Sn", "Sn", "Pt", "Pt", "Sn", "Sn", "Pt", "Pt", "Sn", "Sn", "Pt", "Pt", "Sn", "Sn", "Pt", "Pt"], "cartesian_positions_angstrom": [[-5.036, 2.957, -17.526], [-1.26, 0.777, -17.526], [0.042, 2.959, -16.041], [-3.735, 0.779, -16.041], [-2.473, 2.959, -15.217], [-6.249, 0.779, -15.217], [-3.774, 2.173, -11.883], [-5.035, 4.365, -11.885], [-6.297, 2.179, -11.884], [-2.518, 4.366, -11.883], [-1.256, 2.174, -11.887], [-0.0, 4.364, -11.888], [-6.296, 2.182, -10.524], [-1.258, 2.178, -10.527], [-3.776, 2.181, -10.524], [-5.036, 4.359, -10.526], [-2.518, 4.361, -10.524], [-0.0, 4.362, -10.527], [-3.778, 0.726, -10.023], [-6.294, 0.727, -10.024], [-5.036, 2.906, -10.02], [-0.002, 2.909, -10.022], [-2.516, 2.907, -10.023], [-1.259, 0.726, -10.022], [-3.776, 0.726, -8.476], [-1.259, 0.728, -8.475], [-6.294, 0.726, -8.477], [-5.035, 2.906, -8.474], [-0.0, 2.907, -8.476], [-2.518, 2.907, -8.476], [-5.036, 1.452, -7.963], [-2.518, 1.454, -7.962], [-3.776, 3.633, -7.961], [-6.295, 3.634, -7.963], [-1.259, 3.635, -7.962], [0.001, 1.454, -7.961], [-2.517, 1.455, -6.421], [-1.258, 3.636, -6.421], [-6.294, 3.634, -6.422], [-5.035, 1.452, -6.422], [-3.777, 3.633, -6.421], [-0.0, 1.455, -6.42], [-2.519, 4.361, -5.908], [-3.777, 2.18, -5.908], [-5.035, 4.36, -5.907], [-6.293, 2.18, -5.909], [0.002, 4.362, -5.908], [-1.259, 2.183, -5.907], [-3.776, 2.18, -4.367], [-1.259, 2.181, -4.366], [-2.517, 4.361, -4.367], [-6.294, 2.181, -4.368], [0.0, 0.0, -4.367], [-5.036, -0.001, -4.367], [-3.777, 0.726, -3.854], [-5.035, 2.906, -3.854], [-1.258, 0.727, -3.854], [-2.518, 2.908, -3.854], [-6.294, 0.728, -3.854], [-7.553, 2.907, -3.854], [-3.777, 0.727, -2.313], [-5.036, 2.907, -2.313], [-1.259, 0.727, -2.313], [-2.518, 2.907, -2.313], [-6.294, 0.727, -2.313], [-7.553, 2.907, -2.313], [-2.518, 1.454, -1.799], [-3.777, 3.634, -1.799], [0.0, 1.454, -1.799], [-1.259, 3.634, -1.799], [-5.036, 1.454, -1.799], [-6.294, 3.634, -1.799], [-2.518, 1.454, -0.257], [-3.777, 3.634, -0.257], [0.0, 1.454, -0.257], [-1.259, 3.634, -0.257], [-5.036, 1.454, -0.257], [-6.294, 3.634, -0.257], [-1.259, 2.18, 0.257], [-2.518, 4.361, 0.257], [-6.294, 2.18, 0.257], [0.0, 4.361, 0.257], [-3.777, 2.18, 0.257], [-5.036, 4.361, 0.257], [-1.259, 2.18, 1.799], [-2.518, 4.361, 1.799], [-6.294, 2.18, 1.799], [0.0, 4.361, 1.799], [-3.777, 2.18, 1.799], [-5.036, 4.361, 1.799], [0.0, 2.907, 2.313], [-1.259, 0.727, 2.313], [-5.036, 2.907, 2.313], [-6.294, 0.727, 2.313], [-2.518, 2.907, 2.313], [-3.777, 0.727, 2.313], [-0.0, 2.907, 3.852], [-1.26, 0.726, 3.852], [-5.036, 2.908, 3.853], [-6.295, 0.727, 3.853], [-2.517, 2.906, 3.852], [-3.776, 0.727, 3.853], [-1.259, 3.634, 4.367], [-5.035, 1.454, 4.365], [-2.518, 1.453, 4.366], [-3.776, 3.634, 4.365], [-6.295, 3.634, 4.367], [-7.554, 1.453, 4.366], [-5.035, 1.454, 5.905], [-3.776, 3.634, 5.905], [-1.259, 3.634, 5.906], [-7.554, 1.453, 5.906], [-2.518, 1.453, 5.906], [-6.295, 3.635, 5.907], [-6.294, 2.18, 6.418], [-1.26, 2.18, 6.42], [-7.554, -0.0, 6.422], [-2.518, 4.36, 6.42], [-5.035, 4.361, 6.42], [-3.777, 2.181, 6.418], [-6.294, 2.179, 7.964], [-7.552, -0.002, 7.967], [-1.259, 2.182, 7.965], [-2.517, 0.004, 7.965], [-5.038, -0.002, 7.965], [-3.776, 2.18, 7.964], [-2.518, 2.911, 8.465], [-5.036, 2.905, 8.468], [-7.552, 2.905, 8.467], [-1.257, 0.729, 8.466], [-3.78, 0.726, 8.467], [-6.295, 0.727, 8.469], [-2.513, 2.914, 9.825], [-5.036, 2.907, 9.828], [-3.782, 0.719, 9.827], [0.004, 2.903, 9.827], [-1.26, 0.728, 9.827], [-6.296, 0.73, 9.83], [-7.555, 4.345, 13.039], [-3.778, 2.164, 13.039], [-6.292, 2.165, 13.85], [-2.516, 4.345, 13.85], [-4.996, 4.344, 15.333], [-1.22, 2.164, 15.333], [-6.242, 2.162, 16.551], [-2.465, 4.343, 16.551], [0.005, 4.344, 17.939], [-3.772, 2.163, 17.939], [-6.312, 2.163, 19.227], [-2.535, 4.344, 19.227], [-5.076, 4.343, 20.511], [-1.299, 2.162, 20.511], [-6.385, 2.161, 21.906], [-2.609, 4.341, 21.906]]}}], "notes_on_the_results": {"notes": ["the search could add or remove atoms at the chemical potentials given, as if from a reservoir, and the interface energy includes what that gained; had the two crystals been their only source, with pure elements left over, the same cells would give −4.58 J/m², or less if those elements reacted in turn"]}, "run_times": ["structure search with the learned potential PET-MAD, 2 runs (139 to 154 atoms): 1,221 to 1,225 s each on 16 vCPUs (AMD EPYC).", "r²SCAN relaxation in our DFT code, 2 runs (139 to 154 atoms): 212 to 279 s each on 16 vCPUs (AMD EPYC, Intel Xeon).", "r²SCAN single point in our DFT code, 2 runs (139 to 154 atoms): 253 to 292 s each on 16 vCPUs (AMD EPYC, Intel Xeon)."]}